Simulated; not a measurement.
{"formula": "AlP", "space_group": "F-43m", "property": "the elastic constants, and the bulk, shear and Young's moduli", "method": {"name": "small strains, starting from the crystal as relaxed in MS2", "program": "VASP 6.6.1", "run_in": "MS2", "as_run": ["VASP strained the relaxed crystal, in MS2."], "in_general": "The cell is strained slightly along each independent direction, its atoms are relaxed, and the elastic constants are read from the stresses, in the ground state's own method and magnetic order. The moduli are Hill's means for a dense polycrystal at 0 K. They say how a perfect crystal gives at first, and nothing of when it yields or breaks. Our DFT code, VASP or ABINIT gives the forces and stresses, and our own scripts fit the constants to them. Outside our DFT code they also relax the atoms, and they correct VASP's stress for its cutoff."}, "notes": ["VASP strained the relaxed crystal, in MS2."], "values": {"bulk_modulus_in_GPa": 92, "shear_modulus_in_GPa": 53, "Young's_modulus_in_GPa": 133}, "structure": {"cell": {"a": 5.47}, "sites": [["Al", "4a", 0, 0, 0], ["P", "4c", 0.25, 0.25, 0.25]], "relaxed_in": "MS2", "starting_structure": "a measured one from the Crystallography Open Database"}, "notes_on_the_results": {"notes": ["Elastic constants in GPa (atoms relaxed under strains of about 1%): C₁₁ = 140, C₁₂ = 68.2, C₄₄ = 68.1.", "A polycrystal, by Hill's mean: bulk modulus 92.2 GPa, shear modulus 52.7 GPa, Young's modulus 133 GPa, Poisson's ratio 0.26."]}, "run_times": {"this_calculation": ["The learned potential PET-OMat, finite-difference Hessian to precondition DFT's relaxation, 2 runs (2 atoms): 11 s each on 4 vCPUs (AMD EPYC).", "VASP, MS2 relaxation in a fixed cell for the elastic constants, 2 runs (2 atoms, 432 k-points, 3 steps): 60 s each on 4 vCPUs (AMD EPYC).", "Together these used 9.5 vCPU-minutes."]}}